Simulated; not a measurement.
{"formula": "Ag3In3SnS8", "space_group": "R-3m", "property": "band gap", "method": {"name": "HSE06, without phonons or spin–orbit coupling, but for the values that name the coupling", "program": "dft", "known_error": "In our tests on 80 compounds of Cu or Ag, HSE06 missed the measured gap by 0.35 eV on average, and was usually too narrow."}, "notes": ["The change that spin–orbit coupling makes to the gap is from HSE06 made self-consistent with it."], "structure": {"cell": {"a": 7.538, "c": 19.303}, "sites": [["Ag", "9d", 0.5, 0, 0.5], ["In", "9e", 0.5, 0, 0], ["Sn", "3a", 0, 0, 0], ["S", "6c", 0, 0, 0.2581], ["S", "18h", 0.1612, 0.8388, 0.077]], "relaxed_in": "r²SCAN", "starting_structure": "a calculated one from the Alexandria database"}, "values": {"band_gap_eV": 0.95, "gap_type": "direct", "valence_top_at": "Γ", "conduction_bottom_at": "Γ", "least_direct_gap_eV": 0.95, "band_gap_with_spin_orbit_eV": 0.94, "least_direct_gap_with_spin_orbit_eV": 0.94}, "ground_state": {"method": "r²SCAN", "program": "dft", "energy_above_hull_meV_per_atom": 35, "band_gap_eV": 0.46, "band_gap_with_spin_orbit_eV": 0.45, "magnetic_order": "none"}, "run_times": {"this_property": ["HSE06 single point with band energies (15 atoms, 4×4×4 k-mesh, bands at 1 k-point): 45 s on 16 vCPUs (AMD EPYC).", "HSE06 single point (15 atoms, 4×4×4 k-mesh): 55 s on 16 vCPUs (AMD EPYC).", "HSE06 single point (15 atoms, 16 k-points): 11 s on 16 vCPUs (AMD EPYC).", "HSE06+SOC single point (15 atoms, 16 k-points): 62 s on 16 vCPUs (AMD EPYC).", "Together these used 46 vCPU-minutes."]}}